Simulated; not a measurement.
{"formula": "SrMoO3", "space_group": "P-1", "property": "infrared spectrum", "method": {"name": "r²SCAN+U (U = 2.7 eV on Mo), from the harmonic vibrations at Γ and the Born charges, with those charges from Berry phases, and with the electronic permittivity in HSE06", "program": "dft", "known_error": "In our tests of r²SCAN on 200 measured infrared and Raman lines of 41 crystals, half of the frequencies were within 1.6% and nine in ten within 7%, soft ones worst, but no intensity was compared with a measurement; none of those tests was on a magnet."}, "notes": ["In our tests HSE06's electronic permittivity was 5% below the measured one in MnO, and 7 to 25% below PBEsol+U's in four oxides.", "By symmetry, the optical modes are 12Ag, seen in Raman spectra alone; and 15Au, seen in infrared spectra alone.", "Only a few kinds of bond are examined in naming a mode's motion, so it may also stretch others.", "The lines are at their harmonic, transverse frequencies. Stability away from Γ wasn't calculated. Intensities are areas, averaged over directions and for a mole of the formula as it's written. A relative one has the largest as 100, and is null where symmetry forbids the line. Only the main shares of the kinetic energy are given.", "The remaining notes are on the crystal's structure and ground state.", "The gap in r²SCAN+U may be too narrow, but a U on Mo or W can also open a gap in a crystal that is really a metal.", "r²SCAN+U can choose the wrong magnetic order, or give one to a crystal that really has none.", "With a U, an order of the d orbitals can distort a crystal far more than it really does."], "caution": "Some of these results are doubtful; see the notes after them.", "structure": {"cell": {"a": 5.613, "b": 5.619, "c": 5.651, "alpha": 119.44, "beta": 91.23, "gamma": 118.53}, "sites": [["Sr", "2i", 0.2481, 0.4991, 0.7471], ["Mo", "1a", 0, 0, 0], ["Mo", "1f", 0.5, 0, 0.5], ["O", "2i", 0.2064, 0.9775, 0.271], ["O", "2i", 0.2263, 0.4911, 0.2843], ["O", "2i", 0.3131, 0.0542, 0.8034]], "relaxed_in": "r²SCAN+U (U = 2.7 eV on Mo)", "starting_structure": "a calculated one from the Alexandria database"}, "values": {"infrared_active_lines": 15, "strongest_line_cm-1": 582, "its_intensity_km_per_mol": 1510, "total_intensity_km_per_mol": 7218, "highest_polar_longitudinal_frequency_cm-1": 716, "lines": [{"frequency_cm-1": 51, "symmetry": "Ag", "relative_intensity": null, "raman_active": true, "kinetic_energy": "O 95%"}, {"frequency_cm-1": 64, "symmetry": "Ag", "relative_intensity": null, "raman_active": true, "kinetic_energy": "O 89%"}, {"frequency_cm-1": 119, "symmetry": "Au", "relative_intensity": 12, "raman_active": false, "kinetic_energy": "Sr 61%, Mo 20%, O 19%"}, {"frequency_cm-1": 121, "symmetry": "Ag", "relative_intensity": null, "raman_active": true, "kinetic_energy": "Sr 97%"}, {"frequency_cm-1": 139, "symmetry": "Ag", "relative_intensity": null, "raman_active": true, "kinetic_energy": "Sr 91%"}, {"frequency_cm-1": 141, "symmetry": "Au", "relative_intensity": 8, "raman_active": false, "kinetic_energy": "Sr 61%, Mo 23%, O 16%"}, {"frequency_cm-1": 145, "symmetry": "Ag", "relative_intensity": null, "raman_active": true, "kinetic_energy": "Sr 86%"}, {"frequency_cm-1": 154, "symmetry": "Au", "relative_intensity": 6, "raman_active": false, "kinetic_energy": "Sr 61%, Mo 26%"}, {"frequency_cm-1": 197, "symmetry": "Ag", "relative_intensity": null, "raman_active": true, "kinetic_energy": "O 91%"}, {"frequency_cm-1": 257, "symmetry": "Au", "relative_intensity": 1, "raman_active": false, "kinetic_energy": "O 96%"}, {"frequency_cm-1": 286, "symmetry": "Au", "relative_intensity": 1, "raman_active": false, "kinetic_energy": "O 92%"}, {"frequency_cm-1": 296, "symmetry": "Au", "relative_intensity": 34, "raman_active": false, "kinetic_energy": "Mo 65%, O 35%"}, {"frequency_cm-1": 301, "symmetry": "Au", "relative_intensity": 11, "raman_active": false, "kinetic_energy": "Mo 89%"}, {"frequency_cm-1": 309, "symmetry": "Au", "relative_intensity": 1, "raman_active": false, "kinetic_energy": "Mo 77%, O 22%"}, {"frequency_cm-1": 318, "symmetry": "Au", "relative_intensity": 28, "raman_active": false, "kinetic_energy": "Mo 61%, O 39%"}, {"frequency_cm-1": 327, "symmetry": "Au", "relative_intensity": 29, "raman_active": false, "kinetic_energy": "O 70%, Mo 30%"}, {"frequency_cm-1": 337, "symmetry": "Ag", "relative_intensity": null, "raman_active": true, "kinetic_energy": "O 99%"}, {"frequency_cm-1": 338, "symmetry": "Au", "relative_intensity": 26, "raman_active": false, "kinetic_energy": "O 76%, Mo 23%"}, {"frequency_cm-1": 353, "symmetry": "Au", "relative_intensity": 47, "raman_active": false, "kinetic_energy": "O 64%, Mo 36%"}, {"frequency_cm-1": 389, "symmetry": "Ag", "relative_intensity": null, "raman_active": true, "kinetic_energy": "O 100%"}, {"frequency_cm-1": 400, "symmetry": "Ag", "relative_intensity": null, "raman_active": true, "kinetic_energy": "O 100%"}, {"frequency_cm-1": 540, "symmetry": "Au", "relative_intensity": 89, "raman_active": false, "kinetic_energy": "O 95%", "motion": "stretches Mo–O"}, {"frequency_cm-1": 546, "symmetry": "Au", "relative_intensity": 83, "raman_active": false, "kinetic_energy": "O 95%", "motion": "stretches Mo–O"}, {"frequency_cm-1": 582, "symmetry": "Au", "relative_intensity": 100, "raman_active": false, "kinetic_energy": "O 96%", "motion": "stretches Mo–O"}, {"frequency_cm-1": 650, "symmetry": "Ag", "relative_intensity": null, "raman_active": true, "kinetic_energy": "O 100%", "motion": "stretches Mo–O"}, {"frequency_cm-1": 651, "symmetry": "Ag", "relative_intensity": null, "raman_active": true, "kinetic_energy": "O 100%", "motion": "stretches Mo–O"}, {"frequency_cm-1": 752, "symmetry": "Ag", "relative_intensity": null, "raman_active": true, "kinetic_energy": "O 100%", "motion": "stretches Mo–O"}]}, "ground_state": {"method": "r²SCAN+U", "program": "dft", "energy_above_hull_meV_per_atom": 0, "magnetic_order": "antiferromagnetic"}, "notes_on_the_results": {"notes": ["The second strongest line, at 540 cm⁻¹, is 89% as strong as the strongest, so a small error could make them change places.", "The Born charges, as means over directions and each element's atoms, are 2.57 for Sr, 5.88 for Mo and −2.82 for O. A line's dipole needn't follow from the mean Born charges, since their principal values run from 4.64 to 6.75 for Mo and from −5.60 to −1.51 for O.", "The remaining notes are on the crystal's structure and ground state.", "The crystal's relaxation began in space group C2/m with 10 atoms in the primitive cell, and didn't keep that symmetry."]}, "run_times": {"this_property": ["r²SCAN+U finite-difference Γ-point phonons with their ground state (20 atoms, 96 k-points, spin-polarised): 12 min on 16 vCPUs (AMD EPYC).", "r²SCAN+U single point with Berry-phase polarisation, 31 runs (20 atoms, 245 k-points, spin-polarised): 29 to 89 s each on 16 vCPUs (AMD EPYC), summing to 37 min.", "HSE06 single point (20 atoms, 36 k-points, spin-polarised): 10 min on 16 vCPUs (AMD EPYC).", "HSE06 DFPT permittivity and Born charges with their ground state (20 atoms, 36 k-points, further k-points of its own for the field's response, spin-polarised): 40 min on 32 vCPUs (AMD EPYC).", "Together these used 37 vCPU-hours."]}}